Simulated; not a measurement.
{"property": "core-level binding energies and their shifts (XPS)", "surface": "Ir(111), with a quarter layer of O in fcc hollows (2×2)", "species": "HfI4 (hafnium tetraiodide), after a reaction on the surface. It is split into HfI3 (bonded to the surface's Ir and O) and I (bonded to the surface's Ir). Within the adsorbate 1 Hf–I bond opened. Within the slab 2 Ir–O bonds opened.", "structure_from": "r²SCAN+rVV10 in our DFT code relaxed it, after a search with a learned potential. That search was for the whole adsorbate and met this product on the way, so other products may lie lower, and the barrier to it wasn't calculated. In that functional it lies at -5.13 eV from the clean slab and the free adsorbate.", "series": ["Core levels of the products of the adsorption of compounds of Hf on Ir(111), with a quarter layer of O in fcc hollows (2×2), changing the ligands", "Core levels of the products of the adsorption of HfI4 on metals with adsorbed O, changing the metal, with its usual cover of O"], "slab": "The slab was cut from the bulk crystal, with 4 atomic layers. The lowest 2 are held at the bulk's places. Here its cell has 64 Ir, 4 O, Hf and 4 I in all, on 1.02 nm², which makes 0.98 of the added species per nm².", "definition": "A binding energy is the energy that takes one electron out of that atom's core shell, with the other electrons relaxed and the nuclei held, as in the main line of an X-ray photoelectron spectrum (XPS). It counts from the Fermi level. For a shift from a gas, the clean face's work function is added. A shift is this line less the other, so that a positive one is a higher binding energy. Its initial-state part is the change in the depth of the shell's Kohn–Sham level without a hole, and its final-state part is the rest, which is negative where the hole is better screened. Satellites, multiplets and vibrations are left out.", "method": "Plane-wave PAW DFT in VASP 6.6.1, in r²SCAN, RPBE and PBEsol, all on that one structure, with a cutoff of 450 eV, real-space projectors, Gaussian smearing of 0.15 eV, a shifted 3×3 mesh, and the Coulomb kernel cut off across the vacuum. The PAW files are Ir, O, Hf_sv_GW and I. Each energy is the difference of two self-consistent total energies, with and without the hole (ΔSCF). The hole is spherical and has no spin, and the rest of the core is frozen. The runs have no spin. The electron goes to the Fermi level. Our own classical correction, for a charge and its mirror image with the calculated dipole, takes out the repulsion of the hole's periodic images. Charges are Bader's, from critic2, and count the hole's own. They're only a rough guide to a shift, since a hole makes its atom's basin swell, and the border between two atoms of one element moves easily. So a species' gain of Bader electrons overstates what the hole draws from the slab, most of all where its atom is bonded to the surface. A bond here is a distance within about 0.4 Å of the sum of two covalent radii.", "scale": "The calculation gives only differences, so each functional is made to match one measured line of each element, which no shift depends on: Hf 4f7/2 at 14.2 eV from the Fermi level in hafnium (as given by the X-Ray Data Booklet); I 3d5/2 at 627.56 eV in HI gas (as given by Beach, 1985); Ir 4f7/2 at 60.8 eV from the Fermi level in iridium (as given by the X-Ray Data Booklet); O 1s at 539.9 eV in H2O gas (as given by Ozaki et al., 2016).", "known_errors": "Our lab check was on faces of metals, clean and with atoms or small molecules. r²SCAN missed 19 measured shifts of the substrate's own top atoms by 0.07 eV on average, or 20% of their mean size (RPBE by 0.06 eV and PBEsol by 0.06 eV), and by 0.1 at most, and had the right sign in 15 of the 15 of 0.2 eV or more. It missed 34 binding energies by 0.20 eV on average, or 0.05% (RPBE by 0.26 eV and PBEsol by 0.27 eV), and by 0.7 at most. In a change of those from one species or surface to another it missed by 0.29 eV, or 23% of the changes' mean size. That met our own marks. It had no case like this one, with such a species on this sort of substrate, so these values' errors may be larger. A transition metal's own line in a compound is less sure: r²SCAN missed 6 measured shifts of Ti, Cr, Fe and Co between gases by 0.45 eV on average, or 18% (HSE06 by 0.30 eV). The scale of Hf is set in a metallic crystal, and carries over to other materials less well. On such scales r²SCAN's binding energies of gases were off from measurements by -0.1 to +0.1 eV for Sn, -1.2 to -0.3 eV for Ti, -1.1 to -0.3 eV for Cr, +0.3 to +0.4 eV for Fe and +0.2 to +0.9 eV for Co (at most 0.3%), and no other element was tested. A distance between such a line and another element's has that error too, and shifts between like compounds should be surer. On the molecules by which we chose the PAW files, r²SCAN's shifts differed on average from those of all-electron PySCF, whose whole core relaxes, by 0.04 eV for Hf (2%; 3 molecules; 0.25 eV in the final-state part alone), 0.05 eV for I (1%; 3 molecules; 0.32 eV in the final-state part alone) and 0.03 eV for O (2%; 8 molecules; 0.05 eV in the final-state part alone). No all-electron calculation has tested the frozen core of Ir. In tests on Al, Cu or Ru, a line moved by 0.02 eV on average and 0.07 at most with the holes twice as far apart, at the same coverage (6 holes, in PBEsol); by 0.01 eV on average and 0.02 at most with a finer k-mesh (6 holes, in PBEsol); by 0.04 eV on average and 0.14 at most with a cutoff of 600 eV and exact projectors (6 holes, in r²SCAN). At the top of a tall species the holes' distance moved one by 0.11 eV. No thicker slab of a metal was tested. No shift of a surface species from a free molecule was checked against measurements, and such a one also has the error of the face's vacuum level. The lines are for this coverage, and include the field of the species in the other cells. In three PBEsol tests outside metals, a quarter of the coverage moved a line by 0.14 to 0.37 eV, or 14 to 27% of the species' change to the vacuum level. A line also depends on its structure: bonds 0.02 Å shorter moved one molecule's Hf 4f by 0.22 eV.", "not_calculated": "The lines of 1 further sort of atom in or beside the species.", "substrate": {"about": "Its own lines are of a hole in a supercell of 64 atoms of the bulk crystal, at the slab's calculated lattice. The scales' crystals have lattices of their own, so even a pure metal's line can differ a little from the one that sets its scale.", "binding_energy_eV": {"Ir 4f7/2": {"r²SCAN": 60.81, "RPBE": 60.81, "PBEsol": 60.81}}, "clean_face's_work_function_eV": {"r²SCAN": 5.71, "RPBE": 5.47, "PBEsol": 5.73}, "work_function_with_the_species_in_r²SCAN_eV": 5.59}, "lines": [{"line": "Hf 4f7/2", "atom": "Hf1", "which_is": "Hf in HfI3, bonded to 3 I, and to 2 O and 2 Ir of the surface", "atoms_like_it_with_itself": 1, "bond_lengths_ang": {"I": [2.75, 2.82, 2.99], "surface O": [1.89, 2.18], "surface Ir": [2.75, 3.5]}, "height_over_the_clean_face's_outermost_heavy_atom_ang": 1.4, "binding_energy_eV": {"r²SCAN": 15.34, "RPBE": 15.2, "PBEsol": 15.13}, "shifts": [{"from": "free HfI4's Hf bonded to 4 I", "eV": {"r²SCAN": -2.24, "RPBE": -2.25, "PBEsol": -2.09}, "initial-state_part_in_r²SCAN_eV": -0.51, "final-state_part_in_r²SCAN_eV": -1.73}], "in_r²SCAN": {"bader_charge_without_and_with_the_hole_e": [2.18, 2.02], "species'_gain_of_bader_electrons_with_the_hole": 0.98, "correction_for_the_hole's_images_already_included_eV": -0.01}}, {"line": "I 3d5/2", "atom": "I2", "which_is": "I, bonded to 3 Ir of the surface", "atoms_like_it_with_itself": 1, "bond_lengths_ang": {"surface Ir": [2.7, 2.72, 2.73]}, "height_over_the_clean_face's_outermost_heavy_atom_ang": 1.0, "binding_energy_eV": {"r²SCAN": 619.75, "RPBE": 619.82, "PBEsol": 619.83}, "shifts": [{"from": "free HfI4's I bonded to Hf", "eV": {"r²SCAN": -0.84, "RPBE": -0.94, "PBEsol": -0.76}, "initial-state_part_in_r²SCAN_eV": 2.1, "final-state_part_in_r²SCAN_eV": -2.94}], "in_r²SCAN": {"bader_charge_without_and_with_the_hole_e": [0.1, 0.21], "species'_gain_of_bader_electrons_with_the_hole": 0.92, "correction_for_the_hole's_images_already_included_eV": 0.0}}, {"line": "I 3d5/2", "atom": "I3", "which_is": "I in HfI3, bonded to Hf, and to Ir of the surface", "atoms_like_it_with_itself": 2, "bond_lengths_ang": {"Hf": [2.99], "surface Ir": [2.67]}, "height_over_the_clean_face's_outermost_heavy_atom_ang": 1.5, "binding_energy_eV": {"r²SCAN": 619.01, "RPBE": 619.14, "PBEsol": 619.14}, "shifts": [{"from": "free HfI4's I bonded to Hf", "eV": {"r²SCAN": -1.57, "RPBE": -1.62, "PBEsol": -1.44}, "initial-state_part_in_r²SCAN_eV": 0.76, "final-state_part_in_r²SCAN_eV": -2.33}], "in_r²SCAN": {"bader_charge_without_and_with_the_hole_e": [-0.23, 0.11], "species'_gain_of_bader_electrons_with_the_hole": 0.75, "range_of_the_like_atoms'_initial-state_shifts_from_this_one_eV": [0.0, 0.12], "correction_for_the_hole's_images_already_included_eV": -0.01}}, {"line": "I 3d5/2", "atom": "I4", "which_is": "I in HfI3, bonded to Hf", "atoms_like_it_with_itself": 1, "bond_lengths_ang": {"Hf": [2.75]}, "height_over_the_clean_face's_outermost_heavy_atom_ang": 4.1, "doubt": "The hole draws much of an electron from the slab, although it lies over 4 Å above the surface. That state may be weak in a spectrum, whose main line would then lie higher.", "binding_energy_eV": {"r²SCAN": 618.73, "RPBE": 618.9, "PBEsol": 618.87}, "shifts": [{"from": "free HfI4's I bonded to Hf", "eV": {"r²SCAN": -1.86, "RPBE": -1.86, "PBEsol": -1.71}, "initial-state_part_in_r²SCAN_eV": -0.32, "final-state_part_in_r²SCAN_eV": -1.54}], "in_r²SCAN": {"bader_charge_without_and_with_the_hole_e": [-0.55, 0.05], "species'_gain_of_bader_electrons_with_the_hole": 0.76, "correction_for_the_hole's_images_already_included_eV": -0.2}}, {"line": "Ir 4f7/2", "atom": "Ir5", "which_is": "surface Ir bonded to 9 Ir, and to I and Hf of the species", "atoms_like_it_with_itself": 1, "bond_lengths_ang": {"Ir": "2.69 to 2.76", "species I": [2.72], "species Hf": [3.5]}, "height_over_the_clean_face's_outermost_heavy_atom_ang": -1.2, "binding_energy_eV": {"r²SCAN": 60.42, "RPBE": 60.43, "PBEsol": 60.44}, "shifts": [{"from": "the substrate's own line", "eV": {"r²SCAN": -0.39, "RPBE": -0.38, "PBEsol": -0.37}, "initial-state_part_in_r²SCAN_eV": -0.46, "final-state_part_in_r²SCAN_eV": 0.07}], "in_r²SCAN": {"bader_charge_without_and_with_the_hole_e": [-0.06, -0.21], "correction_for_the_hole's_images_already_included_eV": 0.0}}, {"line": "O 1s", "atom": "O6", "which_is": "surface O bonded to Ir, and to Hf of the species", "atoms_like_it_with_itself": 1, "bond_lengths_ang": {"Ir": [2.03], "species Hf": [1.89]}, "height_over_the_clean_face's_outermost_heavy_atom_ang": 0.8, "binding_energy_eV": {"r²SCAN": 528.98, "RPBE": 529.08, "PBEsol": 529.29}, "in_r²SCAN": {"bader_charge_without_and_with_the_hole_e": [-1.01, -0.7], "correction_for_the_hole's_images_already_included_eV": -0.01}}, {"line": "Ir 4f7/2", "atom": "Ir7", "which_is": "surface Ir bonded to 9 Ir, and to I of the species", "atoms_like_it_with_itself": 4, "bond_lengths_ang": {"Ir": "2.68 to 2.75", "species I": [2.67]}, "height_over_the_clean_face's_outermost_heavy_atom_ang": -1.2, "binding_energy_eV": {"r²SCAN": 60.45, "RPBE": 60.45, "PBEsol": 60.46}, "shifts": [{"from": "the substrate's own line", "eV": {"r²SCAN": -0.36, "RPBE": -0.35, "PBEsol": -0.35}, "initial-state_part_in_r²SCAN_eV": -0.48, "final-state_part_in_r²SCAN_eV": 0.12}], "in_r²SCAN": {"bader_charge_without_and_with_the_hole_e": [-0.04, -0.2], "range_of_the_like_atoms'_initial-state_shifts_from_this_one_eV": [-0.03, 0.18], "correction_for_the_hole's_images_already_included_eV": 0.0}}, {"line": "Ir 4f7/2", "atom": "Ir8", "which_is": "surface Ir bonded to O and 9 Ir, and to Hf of the species", "atoms_like_it_with_itself": 1, "bond_lengths_ang": {"O": [2.09], "Ir": "2.63 to 2.76", "species Hf": [2.75]}, "height_over_the_clean_face's_outermost_heavy_atom_ang": -1.3, "binding_energy_eV": {"r²SCAN": 60.67, "RPBE": 60.68, "PBEsol": 60.68}, "shifts": [{"from": "the substrate's own line", "eV": {"r²SCAN": -0.14, "RPBE": -0.13, "PBEsol": -0.13}, "initial-state_part_in_r²SCAN_eV": -0.26, "final-state_part_in_r²SCAN_eV": 0.12}], "in_r²SCAN": {"bader_charge_without_and_with_the_hole_e": [-0.01, -0.15], "correction_for_the_hole's_images_already_included_eV": 0.0}}], "agreement_of_the_functionals": {"shifts_whose_sign_they_agree_on": 7, "shifts_whose_sign_they_disagree_on": 0, "their_mean_span": "0.10 eV, or 9% of the shifts' mean size"}, "clean_face's_top_atoms'_binding_energies_in_r²SCAN_eV": ["O bonded to 3 Ir, 0.0 Å deep: 530.22", "Ir bonded to O and 9 Ir, 1.2 Å deep: 60.71", "Ir bonded to 9 Ir, 1.3 Å deep: 60.08", "Ir bonded to 12 Ir, 3.4 Å deep: 60.88"], "structure": {"about": "In Å, with z along the outward normal. The atoms with lines are numbered, and the rest of the species and the slab's nearest atoms follow.", "cell_ang": [[10.844, 0.0, 0.0], [-5.422, 9.391, 0.0], [0.0, 0.0, 22.0]], "atoms": ["Hf1 0.00 0.00 0.00", "I2 3.66 -3.48 -0.41", "I3 -2.96 0.37 0.09", "I4 -0.20 -0.12 2.74", "Ir5 2.35 0.45 -2.55", "O6 0.53 -1.72 -0.59", "Ir7 -3.09 0.46 -2.57", "Ir8 -0.41 0.47 -2.68", "I 2.71 0.74 0.13", "Ir 0.90 -1.89 -2.57", "O -0.25 1.85 -1.13", "Ir -0.39 -1.11 -4.78", "Ir -1.76 1.23 -4.84", "Ir 0.99 1.22 -4.83", "Ir -1.77 2.79 -2.66", "Ir 2.32 -1.11 -4.75", "Ir -5.78 0.43 -2.61", "Ir 3.70 -1.88 -2.62", "Ir 5.02 -4.26 -2.61", "Ir -4.47 -1.87 -2.61", "Ir 1.00 2.81 -2.60", "Ir -1.76 -1.91 -2.63", "Ir -4.44 2.82 -2.60", "Ir 2.28 -4.26 -2.61", "Ir 3.66 2.85 -2.58", "Ir 3.68 1.23 -4.82", "Ir -4.45 1.23 -4.82", "Ir -3.11 -1.11 -4.83", "O -5.79 2.04 -1.33", "Ir -0.38 -4.24 -2.66", "O -3.12 -2.71 -1.32"]}, "run_times": ["the ground state of a slab in VASP, in PBEsol and then RPBE and then r²SCAN (73 atoms): 2,480 s on 16 vCPUs (AMD EPYC).", "a core hole of a slab in VASP, in PBEsol and then RPBE and then r²SCAN, 8 runs (73 atoms): 1,911 to 4,110 s each on 16 vCPUs (AMD EPYC, Intel Xeon)."]}